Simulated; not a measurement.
{"fragment": "MoF6", "formula": "MoF6", "face": "Mo(111)", "about": "Part of a network of reactions for the thermal atomic layer deposition of Mo on itself. The slab was cut from the crystal at rev-vdW-DF2's lattice (a = 3.149 Å), and is 9.7 Å thick, with its lowest 50% of atoms held. In rev-vdW-DF2 its surface energy is 8% above that of the lowest face that was tried, (110). In rev-vdW-DF2's tests of this slab with Cl, CO and an adatom, a finer k-mesh than the energies' moved an energy of adsorption by up to 0.03 eV (1.5%), a wider cell (where the site was the same) by 0.010 eV (0.6%), and more held layers by 0.06 eV (3.7%), where the percentages are of those energies' mean size.", "method": "Plane-wave PAW DFT. rev-vdW-DF2 made the structures and vibrations, from starts that learned potentials proposed, and r²SCAN+rVV10, optB88-vdW and RPBE are single points on those structures. optB88-vdW is close kin to rev-vdW-DF2, so their agreement shows little, and RPBE has no dispersion, so it binds large fragments too weakly. A star marks what is adsorbed. Each fragment is alone in its cell on a clean face, where a film that grows is crowded and rough. Energies are electronic, with no zero-point energy unless they say so. The slab is Mo84, with its lowest 42 atoms held, in a cell of 1.20 nm² by 27.5 Å, with a dipole correction. Its k-mesh is 2×2 shifted for structures and 3×3 shifted for energies, which are extrapolated from a Gaussian smearing of 0.2 eV. Each energy had a search for lower electronic states. rev-vdW-DF2's also tested for a magnet, and the other methods have spin only where it found one. Free molecules and solids were relaxed in rev-vdW-DF2 too, in cells and meshes of their own, and each method has one cutoff for them and the slab. Atoms count as bonded within 1.22 times the sum of their covalent radii plus 0.1 Å, and hollows of different stacking aren't told apart. Wavenumbers are with the slab held still, so by the reduced mass the stretch of a bond to one of its atoms is too low, by up to about half where that atom is much the lighter.", "search": "The learned potential PET-MAD relaxed 112 starts, which were made by bringing the free molecule down onto the face, so a form that lies behind a barrier isn't among them. It then tried 96 changes to the lowest. Another learned potential relaxed 144 more starts. DFT relaxed 5 of the proposed structures. Its metal stayed off the slab. ", "known_errors": ["Against 9 binding energies of H, O and small molecules on Ru, Rh and Ir, derived from measurements, the mean absolute error was 0.33 eV (29% of the mean size) in rev-vdW-DF2, 0.49 (43%) in r²SCAN+rVV10, 0.33 (29%) in optB88-vdW and 0.29 (25%) in RPBE. In rev-vdW-DF2, all of them were too strong. RPBE's error is mostly that of NH₃ and two alkanes, which it binds too weakly or not at all. In rev-vdW-DF2, 7 differences between them of over 0.2 eV (0.61 on average) were 25% off, and 100% had the right sign. So rev-vdW-DF2 missed our pass mark (0.2 eV and 25%, with differences under 50% off and 85% right in sign). Trends between faces are barely tested. No measured case had a halogen, a precursor or a large ligand, or was on Mo or a compound.", "In all 26 whole reactions that were checked against tabulated enthalpies (of metal halides, carbonyls and RuO₄), all four methods put the way from the gaseous precursor to the film too far uphill, by a mean 1.6 to 1.9 eV a molecule (47% to 57% of the mean size). Their spread doesn't show this error, and how it's shared among the steps is unknown.", "A random 75 early fragments were searched again, about three times as hard and from another seed. In rev-vdW-DF2 that found a state over 0.1 eV lower (3% of a mean formation energy) in 6 of them, by at most 0.8 eV. The larger ones among them had had about 50 to 65 starts on PET-MAD, where later ones have 112."], "first_starts_that_became_something_else_on_PET-MAD": {"MoF4* + 2 F*": 1}, "adsorption_energy_eV": {"reaction": "MoF6(g) → MoF6*", "rev-vdW-DF2": -3.25, "r²SCAN+rVV10": -4.07, "optB88-vdW": -3.51, "RPBE": -2.6, "range": "1.47 eV, 44% of their mean size (0.82 eV without RPBE)", "signs": "agree"}, "formation_energy_eV": {"reaction": "Mo(solid) + 6 HF(g) → MoF6* + 3 H2(g)", "rev-vdW-DF2": -4.69, "r²SCAN+rVV10": -5.61, "optB88-vdW": -5.39, "RPBE": -3.74, "range": "1.87 eV, 38% of their mean size (0.92 eV without RPBE)", "signs": "agree"}, "desorption": {"about": "Whole, by detailed balance with an ideal gas, assuming that every collision sticks with no barrier, on 15 sites a nm². It may react sooner. The adsorbate's atoms vibrate harmonically on a rigid slab, with imaginary modes and those under 50 cm⁻¹ raised to that, which understates the entropy of what is loosely bound.", "°C": [200, 300, 400], "rev-vdW-DF2_zero_point_change_on_adsorbing_eV": -0.06, "free_energy_of_adsorption_at_10_Pa_eV": {"rev-vdW-DF2": [-2.23, -2.03, -1.83], "r²SCAN+rVV10": [-3.05, -2.85, -2.65], "optB88-vdW": [-2.49, -2.29, -2.09], "RPBE": [-1.59, -1.39, -1.19]}, "log10_rate_constant_per_s": {"rev-vdW-DF2": [-20.0, -14.1, -10.0], "r²SCAN+rVV10": [-28.7, -21.3, -16.1], "optB88-vdW": [-22.8, -16.4, -12.0], "RPBE": [-13.2, -8.5, -5.2], "range": [15.5, 12.8, 10.9], "range_without_RPBE": [8.7, 7.2, 6.1]}}, "in_rev-vdW-DF2": {"bonded": "F to 1 Mo (×3)", "bonds_to_the_slab_Å": {"F3–Mo(s)": [2.08], "F4–Mo(s)": [2.08], "F6–Mo(s)": [2.08]}, "own_bonds_Å": {"Mo1–F2": 1.87, "Mo1–F3": 2.08, "Mo1–F4": 2.08, "Mo1–F5": 1.87, "Mo1–F6": 2.08, "Mo1–F7": 1.87}, "bader_charge_e": -1.39, "bader_charges_e": {"Mo1": 2.5, "F2": -0.58, "F3": -0.72, "F4": -0.72, "F5": -0.58, "F6": -0.72, "F7": -0.58}, "work_function_eV": {"clean": 4.27, "with_it": 5.57}, "d_band_centre_of_the_bonded_atoms_when_clean_eV": -0.09, "moment_of_the_cell_μB": 1.79, "largest_move_of_a_slab_atom_Å": 0.08, "wavenumbers_cm-1": "42 44 57 63 65 97 97 98 154 175 175 181 222 245 245 401 402 407 610 611 652", "poses_and_their_eV_above_it_on_the_structures_mesh": [["F to 1 Mo (×3)", 0.0], ["F to 2 Mo; F to 1 Mo (×2)", 0.02], ["F to 1 Mo (×3); F to 2 Mo", 0.05], ["Mo to 1 Mo; F to 2 Mo; F to 1 Mo (×3)", 0.05]], "structure_Å": "Mo1 0.00 0.00 3.23; F2 1.59 -0.31 4.15; F3 -1.61 0.31 1.95; F4 0.53 -1.55 1.94; F5 -0.53 1.54 4.15; F6 1.07 1.23 1.94; F7 -1.06 -1.23 4.15; Mo(s) -2.51 0.49 0.08; Mo(s) 0.84 -2.42 0.08; Mo(s) 1.68 1.94 0.08"}, "run_times": ["a search for a fragment's poses with the learned potential PET-MAD (91 atoms): 872 s on 16 vCPUs (Intel Xeon).", "relaxations with a learned potential, and not DFT (91 atoms): 26 s on one shared H100.", "rev-vdW-DF2 relaxation of a slab, 6 runs (84 to 91 atoms): 71 to 940 s each on 16 vCPUs (AMD EPYC, Intel Xeon).", "rev-vdW-DF2 single point on a slab, with a search for lower electronic states, 3 runs (84 to 91 atoms): 73 to 1,026 s each on 16 vCPUs (AMD EPYC, Intel Xeon).", "r²SCAN+rVV10 single point on a slab, with a search for lower electronic states, 2 runs (84 to 91 atoms): 220 to 2,939 s each on 16 vCPUs (AMD EPYC, Intel Xeon).", "optB88-vdW single point on a slab, with a search for lower electronic states, 2 runs (84 to 91 atoms): 70 to 581 s each on 16 vCPUs (AMD EPYC, Intel Xeon).", "RPBE single point on a slab, with a search for lower electronic states, 2 runs (84 to 91 atoms): 80 to 737 s each on 16 vCPUs (AMD EPYC, Intel Xeon).", "rev-vdW-DF2 force constants of an adsorbate by finite differences in the DFT code, 2 runs (91 atoms): 791 to 931 s each on 16 vCPUs (AMD EPYC)."]}